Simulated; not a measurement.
{"defect": "interstitial O", "place": "0.0 Å into the Ge from interface 2, Ge(001) under GeO₂", "stack": "GeO₂ on Ge(001)", "series": ["interstitial O in a stack of GeO₂ on Ge(001), by its depth at interface 2, Ge(001) under GeO₂"], "model": "The clean cell has 193 atoms and is 11.4 × 11.4 Å in the plane. It repeats 18 Å of Ge and 11 Å of amorphous GeO₂, with no vacuum. In the plane the Ge has r²SCAN's lattice constant (a = 5.677 Å). The film is one small, fully bonded network of about 3.6 g/cm³, which stands in for the glass. The channel's atoms with one, two and three bonds to O number 4, 4 and 0 at interface 1, and 1, 4 and 3 at interface 2. The cell is one of 48 networks that were annealed by switching bonds under a model of springs, with six H atoms on chosen sorts of site. The learned potential PET-MAD relaxed the lowest, and r²SCAN chose among eight for a low energy, a clean gap, a small field in the channel and a usual density. The cell was aged until 47 anneals and pushes with PET-MAD proposed nothing that r²SCAN put 0.01 eV lower. r²SCAN then relaxed its atoms and its period. A real interface has many local structures, and this is only one.", "method": "Plane-wave PAW DFT in our DFT code, with waves that fade out about a cutoff of 510 eV and end at 561, the one k-point (¼, ¼, ¼) and 0.01 eV of Gaussian smearing. The meta-GGA r²SCAN and the screened hybrid HSE06 each relaxed all the atoms, at a fixed lattice. The learned potential PET-MAD, which knows no charge, relaxed 74 starts near this site and proposed 23 forms. Rough neutral single points, and then the relaxed states' orbitals, suggested which charges could be stable with the Fermi level between about -1.6 and 1.9 eV on HSE06's scale below. No charge past ±4 was tried, nor past ±2 in a cell that differs from the clean one only by an O atom or an added H. r²SCAN relaxed the likeliest forms, and some that were built by rule, with the charge +1, 0, −1 or −2. In each charge that it held, it also relaxed any new form among the lowest two that another learned potential found from those forms and 32 or more distortions. That search had two rounds, whose starts and forms are counted together, repeats included. The second had more and other distortions, and handed up to twice as many forms to r²SCAN. HSE06 relaxed the lowest of them and further starts, with the charge +1, 0, −1 or −2. Each charge's lowest state was then solved again, in every functional, with a free spin and a search for lower electronic states. A charge counts only if it stays at the defect. Its periodic images are removed by this study's own solution of Komsa and Pasquarello's model, with a Gaussian charge and a fitted dipole between layers of calculated permittivity, lined up at the far atoms. As a check, HSE06 relaxed each state again in a cell of twice the area, without that search. A layer's band edges are calculated apart, in the same functional on a k-mesh, and lined up by the potential at its inner atoms. They are the bulk material's, and lack a thin layer's confinement, though a monolayer's are those of the lone sheet. A crystal's have r²SCAN's shift from spin–orbit coupling, which nothing else has, and a glass's lie in the tails of its bands. No energy has vibrations or temperature.", "known_errors": "Against 10 measured levels of dangling bonds at Si and SiC under SiO₂, HSE06 was 0.58 eV off on average (28% of the gap). That failed our check, as it did no better between like cases than predicting no change. On Si its +1/0 levels were on average 0.31 eV too low (28%), and its 0/−1 levels 0.13 eV too high (12%). On SiC those of a C adatom over a second-layer C, which may not be the measured centre, were 2.01 eV too high (62%). Against 46 measured levels of main-group defects in bulk crystals, placed in the middle of such stacks' channels, HSE06 gave a value for 43, and was 0.13 eV off on average (7% of the gap). That missed our marks, but beat predicting no change between like cases. Against 24 measured levels of transition metals placed likewise, HSE06 was 0.18 eV off on average (13% of the gap). That passed our check. Against 9 measured levels in insulators, which are less surely assigned, HSE06 gave a value for 7, and was 0.54 eV off on average (8% of the insulator's calculated gap), mostly too low. That missed our marks, but beat predicting no change between like cases. Against 36 measured valence offsets at insulators, HSE06 was 0.73 eV off on average (36% of their size), mostly too low. That missed our marks, but beat predicting no change between like cases. HSE06's isotropic hyperfine couplings were a median of 22% from 9 measured ones. That missed our marks, but beat predicting no change between like cases. This stack's HSE06 barrier for holes from Ge into amorphous GeO₂, as a mean over its interfaces, is 0.64 eV (16%) under the median of 3 laboratories' measurements, which span 0.9 eV. A 4×4 k-mesh moved r²SCAN's formation energies of seven defects by up to 0.03 eV (about 1%) in a stack on Si that is 12 Å wide, and a Si vacancy's by 0.18 eV (about 5%) in one of 11 Å. The search for forms had one round unless the method says two, and it can miss a lower one, above all in a glass. After one round, a harder search put some charge over 0.1 eV lower in r²SCAN in 18 of 70 random defects, by 0.55 eV on average (19% of those formation energies) and up to 1.3. After two, a third round did so in 8 of 50 others, by 0.47 eV on average (23% of those formation energies) and up to 1.0. A state with fewer than two unpaired electrons had our DFT code's light search for lower electronic states, and its standard one lowered none of 180 such states. In 139 defects, VASP's r²SCAN levels on the same structures differed by 0.02 eV on average (0.8% of the first layer's HSE06 gap).", "notes": ["In HSE06 these atoms have left their sites in the clean stack, by up to 1.6 Å: in charge −1 and −2, Ge128. The energies and levels of such a charge include that rearrangement.", "In charge −1 and −2 the atoms ended in different forms in HSE06 and r²SCAN, so part of their difference is one of structure.", "In HSE06's charge −1 and −2 the defect's rebonding has left Ge3 short of a bond, about 7 Å away and 1.6 Å into the Ge from interface 2, Ge(001) under GeO₂. In charge −1 an unpaired electron is centred there. A carrier on such an atom counts as staying at the defect, but the place given and the model of the images don't follow it there. ", "In HSE06's charge 0 the added atom has displaced one of the stack's own, which leaves O178 as the interstitial. ", "In HSE06's charge −1 and −2 the added atom has pushed one of the stack's own over 2 Å away. The place given is the added atom's, and the trap may lie several Å from it.", "A cell of twice the area moves HSE06's energy of charge −1 by -0.28 eV, so the values aren't converged to better than that.", "The defect may have further levels in its own layer's wider gap, since a charge whose orbital lies in the bands of Ge can't be kept on it here.", "In charge −1 it lies 3.9 Å into the amorphous GeO₂ from interface 2, Ge(001) under GeO₂.", "In charge −2 it lies 3.9 Å into the amorphous GeO₂ from interface 2, Ge(001) under GeO₂.", "At a level outside the gap of Ge, one of the two charges would in time give its carrier to those bands. It stays at the defect here, since this thin cell's gap is wider or its own atoms hold it."], "conventions": "Edges, levels and orbitals count from each functional's own valence edge of Ge, where that layer comes nearest to the defect. A formation energy has the Fermi level there, and exchanges atoms with O₂ molecules. Atoms keep their numbers in the clean stack. The near atoms' places count from the defect's centre, with z across the layers. Each is at its periodic image nearest that, so a bond may cross the cell's edge. An IAO charge is an atom's charge in our DFT code's intrinsic atomic orbitals. A distortion includes any shift of whole layers against each other, which so small a cell can exaggerate.", "band_edges_eV": {"HSE06": {"Ge": {"valence": 0.0, "conduction": 0.67}, "amorphous GeO₂": {"valence": -3.28, "conduction": 1.91}}, "HISS": {"Ge": {"valence": 0.0, "conduction": 0.93}, "amorphous GeO₂": {"valence": -3.77, "conduction": 2.52}}, "TASK": {"Ge": {"valence": 0.0, "conduction": 0.73}, "amorphous GeO₂": {"valence": -2.87, "conduction": 2.36}}, "r²SCAN": {"Ge": {"valence": 0.0, "conduction": 0.26}, "amorphous GeO₂": {"valence": -2.59, "conduction": 1.35}}, "G₀W₀ from HSE06, in the bulk crystal, on HSE06's scale, with no like correction to the defect's levels": {"known_error": "G₀W₀'s edges aren't shown to be better than the hybrids'.", "Ge": {"valence": -0.51, "conduction": 0.27}}}, "lowest held charges as the Fermi level rises through the gap of Ge": {"HSE06": ["0"], "HISS": ["0"], "TASK": ["0"], "r²SCAN": ["0"]}, "charge_transition_levels": [{"charges": "0/−1", "eV": {"HISS": 3.19}, "against Ge": {"over the conduction edge": ["HSE06", "HISS", "TASK", "r²SCAN"]}, "in_HSE06": {"both_charges_can_be_the_lowest": false, "mass_weighted_distortion_angstrom_root_u": 22.3, "note": "The two charges differ in their bonds, so the distortion and any relaxation energy include that rebonding, which may have a barrier.", "from the edges of Ge, eV": {"under_conduction": -2.02}, "from the edges of amorphous GeO₂, eV": {"over_valence": 5.96, "under_conduction": -0.78}, "eV in a cell of twice the area": 2.41}}, {"charges": "0/−2", "eV": {"HSE06": 1.3, "HISS": 1.69, "TASK": 1.47}, "against Ge": {"over the conduction edge": ["HSE06", "HISS", "TASK", "r²SCAN"]}, "in_HSE06": {"both_charges_can_be_the_lowest": true, "mass_weighted_distortion_angstrom_root_u": 22.6, "note": "The two charges differ in their bonds, so the distortion and any relaxation energy include that rebonding, which may have a barrier.", "from the edges of Ge, eV": {"over_valence": 1.3, "under_conduction": -0.64}, "from the edges of amorphous GeO₂, eV": {"over_valence": 4.58, "under_conduction": 0.61}, "eV in a cell of twice the area": 1.29}}, {"charges": "−1/−2", "eV": {"HISS": 0.19}, "against Ge": {"under the valence edge": ["HSE06", "TASK", "r²SCAN"], "in the gap": ["HISS"]}, "in_HSE06": {"both_charges_can_be_the_lowest": false, "mass_weighted_distortion_angstrom_root_u": 4.9, "from the edges of Ge, eV": {"under_conduction": 0.75}, "from the edges of amorphous GeO₂, eV": {"over_valence": 3.19, "under_conduction": 1.99}, "at the fixed atoms of charge −1": {"relaxation_energy_eV": 0.39}, "eV in a cell of twice the area": 0.17}}], "U = E(q+1) + E(q−1) − 2E(q), in eV, by q": {"−1": {"HISS": -3.0}}, "charge_states": [{"charge": "0", "formation_energy_eV": {"HSE06": -2.7, "HISS": -3.13}, "in_HSE06": {"net_spin_moment_mu_B": 0, "atoms": [{"atom": "O194", "bonds_angstrom": {"Ge116": 1.746, "Ge110": 1.75}, "bond_angles_degrees": [149.2], "iao_charge": -0.84}, {"atom": "Ge3", "bonds_angstrom": {"O178": 1.758, "Ge11": 2.44, "Ge12": 2.446, "Ge4": 2.494}, "bond_angles_degrees": [105.6, 108.1, 108.9, 109.4, 110.9, 113.7], "iao_charge": 0.53, "iao_charge_in_the_clean_stack": -0.04}, {"atom": "Ge128", "bonds_angstrom": {"O178": 1.715, "O153": 1.738, "O168": 1.74, "O163": 1.742}, "bond_angles_degrees": [103.7, 105.0, 106.2, 112.1, 114.7, 115.3], "iao_charge": 1.67, "iao_charge_in_the_clean_stack": 1.3}, {"atom": "Ge110", "bonds_angstrom": {"O194": 1.75, "O191": 1.757, "O166": 1.769, "O193": 1.789}, "bond_angles_degrees": [105.2, 106.2, 110.2, 110.3, 112.4, 112.6], "iao_charge": 1.68, "iao_charge_in_the_clean_stack": 1.68}, {"atom": "O153", "bonds_angstrom": {"Ge128": 1.738, "Ge130": 1.739}, "bond_angles_degrees": [136.5], "iao_charge": -0.85, "iao_charge_in_the_clean_stack": -0.84}, {"atom": "Ge116", "bonds_angstrom": {"O140": 1.726, "O168": 1.742, "O194": 1.746, "O149": 1.747}, "bond_angles_degrees": [105.9, 105.9, 107.7, 110.0, 112.3, 114.5], "iao_charge": 1.68, "iao_charge_in_the_clean_stack": 1.67}, {"atom": "Ge130", "bonds_angstrom": {"O177": 1.717, "O153": 1.739, "O169": 1.742, "O143": 1.744}, "bond_angles_degrees": [105.6, 107.4, 109.3, 110.2, 111.4, 112.8], "iao_charge": 1.68, "iao_charge_in_the_clean_stack": 1.66}, {"atom": "O178", "bonds_angstrom": {"Ge128": 1.715, "Ge3": 1.758}, "bond_angles_degrees": [171.6], "iao_charge": -0.83, "iao_charge_in_the_clean_stack": -0.84}], "new_bonds_angstrom": {"Ge3–O178": 1.76, "Ge110–O194": 1.75, "Ge116–O194": 1.75, "Ge128–O153": 1.74, "Ge130–O153": 1.74}, "broken_bonds_angstrom": {"Ge3–Ge128": 3.46, "Ge110–O153": 3.56, "Ge116–O153": 3.77, "Ge130–O178": 3.78}, "largest_move_of_a_host_atom_angstrom": {"within 5 Å": 3.43, "beyond": 2.53}, "included_correction_for_periodic_images_eV": 0.0, "near_atoms_angstrom": {"O194": [0.0, 0.0, 0.0], "Ge116": [1.19, -0.89, 0.91], "Ge110": [-0.68, 1.54, -0.48], "O166": [0.57, 2.37, -1.41], "O149": [0.41, -2.16, 1.83], "O191": [-1.18, 2.45, 0.94], "O140": [2.34, -1.68, -0.11], "O193": [-2.18, 1.29, -1.42], "O168": [2.08, 0.06, 2.07], "O137": [0.95, 0.2, -2.88], "Ge129": [1.86, 1.54, -2.3], "O176": [-1.73, -0.78, 2.81], "O190": [3.19, 1.04, -1.29], "O138": [0.83, -2.54, -2.43], "O153": [2.02, 2.73, 1.5], "Ge100": [-0.5, -1.92, 3.31], "Ge128": [3.09, 1.48, 2.05], "O163": [4.51, 1.34, 1.06], "O177": [0.32, 4.89], "Ge130": [1.7, 4.39, 1.93], "O178": [3.68, 1.67, 3.65], "O143": [1.37, 4.55, 3.63], "O169": [3.1, 5.29, 1.42], "Ge3": [4.1, 2.03, 5.32], "Ge11": [2.18, 2.93, 6.52], "Ge12": [5.0, 0.12, 6.55], "Ge4": [-5.44, 3.74, 5.3]}}, "change of HSE06's formation energy in a cell of twice the area, eV": 0.0, "higher_forms_without_the_electronic_search": {"r²SCAN": [{"eV_higher": 3.64, "net_spin_moment_mu_B": 0, "new_bonds_angstrom": {"Ge110–O194": 1.81, "O193–O194": 1.47}, "broken_bonds_angstrom": {"Ge110–O193": 2.74}}, {"eV_higher": 3.68, "net_spin_moment_mu_B": 0, "new_bonds_angstrom": {"Ge125–O194": 1.77, "O193–O194": 1.46}, "broken_bonds_angstrom": {"Ge125–O193": 2.58}}, {"eV_higher": 3.72, "net_spin_moment_mu_B": 0, "new_bonds_angstrom": {"Ge110–O194": 1.79, "O153–O194": 1.48}, "broken_bonds_angstrom": {"Ge110–O153": 2.43}}, {"eV_higher": 3.9, "net_spin_moment_mu_B": 0, "new_bonds_angstrom": {"Ge110–O194": 1.77, "Ge125–O194": 1.74, "O136–O193": 1.45}, "broken_bonds_angstrom": {"Ge110–O193": 4.16, "Ge125–O136": 2.72}}, {"eV_higher": 5.27, "net_spin_moment_mu_B": 0, "new_bonds_angstrom": {"Ge125–O194": 2.02, "O155–O194": 1.53}}]}}, {"charge": "−1", "formation_energy_eV": {"HISS": 0.06}, "in_HSE06": {"net_spin_moment_mu_B": 1, "atoms": [{"atom": "O194", "bonds_angstrom": {"Ge116": 1.733, "Ge110": 1.774}, "bond_angles_degrees": [140.0], "iao_charge": -0.83}, {"atom": "Ge3", "bonds_angstrom": {"Ge12": 2.445, "Ge11": 2.446, "Ge4": 2.503}, "bond_angles_degrees": [105.6, 106.2, 106.8], "iao_charge_in_the_clean_stack": -0.04}, {"atom": "Ge128", "bonds_angstrom": {"O153": 1.738, "O178": 1.741, "O163": 1.748, "O168": 1.754}, "bond_angles_degrees": [104.9, 108.0, 110.3, 110.5, 111.5, 111.5], "iao_charge": 1.64, "iao_charge_in_the_clean_stack": 1.3}, {"atom": "Ge110", "bonds_angstrom": {"O166": 1.76, "O194": 1.774, "O193": 1.787, "O191": 1.794}, "bond_angles_degrees": [98.6, 101.3, 102.8, 107.2, 114.4, 127.8], "iao_charge": 1.64, "iao_charge_in_the_clean_stack": 1.68}, {"atom": "O153", "bonds_angstrom": {"Ge128": 1.738, "Ge129": 1.904}, "bond_angles_degrees": [135.5], "iao_charge": -0.86, "iao_charge_in_the_clean_stack": -0.84}, {"atom": "Ge116", "bonds_angstrom": {"O194": 1.733, "O149": 1.74, "O140": 1.741, "O168": 1.754}, "bond_angles_degrees": [98.5, 106.2, 109.1, 109.4, 113.2, 119.0], "iao_charge": 1.66, "iao_charge_in_the_clean_stack": 1.67}], "new_bonds_angstrom": {"Ge110–O194": 1.77, "Ge116–O194": 1.73, "Ge128–O153": 1.74, "Ge129–O153": 1.9}, "broken_bonds_angstrom": {"Ge3–Ge128": 4.51, "Ge110–O153": 2.4, "Ge116–O153": 3.25}, "largest_move_of_a_host_atom_angstrom": {"within 5 Å": 2.34, "beyond": 0.87}, "hirshfeld_spins": {"Ge3": 0.51}, "hyperfine_couplings_MHz": [{"atom": "Ge3", "isotope": "Ge-73", "isotropic": -177.6, "principal_values": [-226.6, -153.5, -152.7]}, {"atom": "Ge4", "isotope": "Ge-73", "isotropic": -30.3, "principal_values": [-34.7, -28.3, -27.9]}, {"atom": "Ge20", "isotope": "Ge-73", "isotropic": -16.9, "principal_values": [-19.9, -15.6, -15.2]}, {"atom": "Ge19", "isotope": "Ge-73", "isotropic": -16.3, "principal_values": [-19.1, -15.2, -14.6]}], "localised_orbitals": [{"eV": 0.66, "spin": "down", "filling": 0.0, "share_on_the_near_atoms": 0.49, "largest_shares": {"Ge3": 0.32, "Ge4": 0.06, "Ge11": 0.06, "Ge12": 0.05}}], "included_correction_for_periodic_images_eV": 0.12, "near_atoms_angstrom": {"O194": [-0.27, -0.21], "Ge116": [0.84, -1.04, 0.76], "Ge110": [-0.63, 1.43, -0.87], "O168": [1.8, 0.05, 1.74], "O153": [1.69, 1.87], "O191": [-0.98, 2.43, 0.58], "O149": [-0.13, -2.04, 1.79], "O140": [1.87, -2.27, 0.09], "O137": [1.65, -0.38, -2.46], "O193": [-2.24, 1.2, -1.59], "O166": [0.25, 1.9, -2.32], "Ge128": [2.46, 1.55, 1.11], "Ge129": [1.99, 1.34, -2.22], "Ge100": [-0.64, -2.0, 3.45], "O138": [0.79, -2.95, -2.73], "O178": [2.04, 2.75, 2.29], "O190": [3.7, 0.9, -1.78], "O176": [-2.2, -1.2, 3.51], "O163": [4.2, 1.43, 0.94], "Ge3": [4.13, 2.01, 5.28], "Ge11": [2.22, 2.95, 6.49], "Ge12": [4.97, 0.17, 6.64], "Ge4": [-5.42, 3.75, 5.31]}}, "change of HSE06's formation energy in a cell of twice the area, eV": -0.28, "higher_forms_without_the_electronic_search": {"r²SCAN": [{"eV_higher": 1.53, "net_spin_moment_mu_B": 1, "new_bonds_angstrom": {"Ge110–O194": 1.77}}, {"eV_higher": 1.71, "net_spin_moment_mu_B": 1, "new_bonds_angstrom": {"Ge110–O194": 1.96, "Ge125–O194": 1.88}}]}}, {"charge": "−2", "formation_energy_eV": {"HSE06": -0.1, "HISS": 0.24}, "in_HSE06": {"net_spin_moment_mu_B": 0, "atoms": [{"atom": "O194", "bonds_angstrom": {"Ge116": 1.736, "Ge110": 1.775}, "bond_angles_degrees": [140.1], "iao_charge": -0.84}, {"atom": "Ge3", "bonds_angstrom": {"Ge12": 2.513, "Ge11": 2.52, "Ge4": 2.56}, "bond_angles_degrees": [93.5, 94.6, 95.4], "iao_charge": -0.05, "iao_charge_in_the_clean_stack": -0.04}, {"atom": "Ge128", "bonds_angstrom": {"O178": 1.734, "O153": 1.743, "O163": 1.748, "O168": 1.752}, "bond_angles_degrees": [105.5, 107.7, 110.0, 110.6, 111.0, 112.0], "iao_charge": 1.64, "iao_charge_in_the_clean_stack": 1.3}, {"atom": "Ge110", "bonds_angstrom": {"O166": 1.762, "O194": 1.775, "O193": 1.789, "O191": 1.791}, "bond_angles_degrees": [98.1, 101.4, 102.8, 107.6, 114.4, 127.7], "iao_charge": 1.63, "iao_charge_in_the_clean_stack": 1.68}, {"atom": "O153", "bonds_angstrom": {"Ge128": 1.743, "Ge129": 1.892}, "bond_angles_degrees": [136.1], "iao_charge": -0.86, "iao_charge_in_the_clean_stack": -0.84}, {"atom": "Ge116", "bonds_angstrom": {"O149": 1.735, "O194": 1.736, "O140": 1.742, "O168": 1.752}, "bond_angles_degrees": [98.5, 107.8, 109.4, 109.6, 113.0, 117.4], "iao_charge": 1.66, "iao_charge_in_the_clean_stack": 1.67}], "new_bonds_angstrom": {"Ge110–O194": 1.77, "Ge116–O194": 1.74, "Ge128–O153": 1.74, "Ge129–O153": 1.89}, "broken_bonds_angstrom": {"Ge3–Ge128": 4.06, "Ge110–O153": 2.4, "Ge116–O153": 3.25}, "largest_move_of_a_host_atom_angstrom": {"within 5 Å": 2.34, "beyond": 0.85}, "included_correction_for_periodic_images_eV": 0.11, "near_atoms_angstrom": {"O194": [-0.27, -0.21, -0.26], "Ge116": [0.85, -1.04, 0.77], "Ge110": [-0.64, 1.43, -0.84], "O168": [1.82, 0.06, 1.74], "O153": [1.69, 1.87, -0.41], "O191": [-0.99, 2.44, 0.59], "O149": [-0.06, -2.07, 1.82], "O140": [1.88, -2.24, 0.05], "O166": [0.24, 1.89, -2.3], "O137": [1.64, -0.37, -2.47], "O193": [-2.25, 1.19, -1.58], "Ge128": [2.45, 1.57, 1.12], "Ge129": [1.98, 1.34, -2.21], "Ge100": [-0.61, -2.0, 3.47], "O138": [0.79, -2.95, -2.75], "O178": [1.99, 2.28], "O190": [3.69, 0.89, -1.78], "O176": [-2.16, -1.18, 3.44], "O163": [4.19, 1.46, 0.95], "Ge3": [4.04, 1.87, 4.85], "Ge11": [2.34, 2.87, 6.42], "Ge12": [4.91, 0.26, 6.57], "Ge4": [-5.51, 3.64, 5.29]}}, "change of HSE06's formation energy in a cell of twice the area, eV": -0.03, "higher_forms_without_the_electronic_search": {"r²SCAN": [{"eV_higher": 0.87, "net_spin_moment_mu_B": 0, "new_bonds_angstrom": {"Ge119–O194": 1.74, "Ge125–O194": 1.77}}, {"eV_higher": 2.09, "net_spin_moment_mu_B": 0, "new_bonds_angstrom": {"Ge110–O194": 1.8, "Ge117–O194": 1.81}}, {"eV_higher": 2.3, "net_spin_moment_mu_B": 0, "new_bonds_angstrom": {"Ge110–O194": 1.98, "Ge113–O194": 1.98, "Ge125–O194": 1.93}}]}}], "to_add_to_HSE06's_formation_energies_eV": {"with O from amorphous GeO₂ that is in equilibrium with the element Ge": 2.42}, "charges_tried_and_not_held": {"HSE06": {"+1": "a hole lay in the stack's own filled states, wholly or in part"}, "r²SCAN": {"+1": "a hole lay in the stack's own filled states, wholly or in part"}}, "agreement_of_the_functionals": {"formation_energies_of_one_sign": "1 of 3"}, "run_times": ["r²SCAN relaxation in our DFT code (193 atoms): 119 s on 16 vCPUs (AMD EPYC).", "search of the defect's forms with the learned potential PET-MAD, 2 runs (194 atoms): 387 to 395 s each on 16 vCPUs (AMD EPYC).", "r²SCAN single point with a search for lower states in our DFT code (193 atoms): 159 s on 16 vCPUs (AMD EPYC).", "r²SCAN rough single points on the proposed forms in our DFT code, 5 runs (194 atoms): 149 to 198 s each on 16 vCPUs (AMD EPYC 9755, Intel Xeon 6975P-C).", "r²SCAN relaxation in our DFT code, 28 runs (193 to 194 atoms): 12 to 81 s each on one H100.", "relaxations with a learned potential, and not DFT, 6 runs (194 atoms): 5 to 11 s each on one shared H100.", "r²SCAN single point with a search for lower states in our DFT code, 6 runs (194 atoms): 12 to 16 s each on one H100.", "HSE06 relaxation in our DFT code (193 atoms): 317 s on 32 vCPUs (AMD EPYC).", "HSE06 single point with a search for lower states in our DFT code (193 atoms): 48 s on one H200.", "HSE06 relaxation in our DFT code, 7 runs (194 to 387 atoms): 21 to 139 s each on one H100.", "HSE06 single point with a search for lower states in our DFT code, 4 runs (194 atoms): 43 to 46 s each on one H100.", "HISS single point with a search for lower states in our DFT code, 3 runs (194 atoms): 57 to 59 s each on one H100.", "HISS single point with a search for lower states in our DFT code (193 atoms): 60 s on one H200.", "TASK single point with a search for lower states in our DFT code, 3 runs (194 atoms): 13 to 23 s each on one H100.", "TASK single point with a search for lower states in our DFT code (193 atoms): 150 s on 16 vCPUs (AMD EPYC).", "HSE06 relaxation in our DFT code (386 atoms): 55 s on one H200."]}